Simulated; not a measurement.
{"formula": "ZrMnAs2", "space_group": "P4/nmm", "property": "relaxed structure and formation energy", "method": {"name": "r²SCAN", "program": "dft", "known_error": "On magnetic metals in our tests, it missed measured formation enthalpies by 0.08 eV per atom and volumes by 2% on average. Its competing phases and elements may have used any of our builds. Put on one zero, their energies agreed within 0.13 meV per atom in nine of ten, but about one magnetic run in fifty ended in another state."}, "notes": ["A learned potential took the relaxation's first steps, and DFT finished it. No distortion of lower symmetry was looked for, except any that an order of spins or orbitals brings, so the crystal may be unstable against one.", "The hull is built from a list of measured and predicted phases of these elements, in the same method. Most of those were relaxed by a learned potential and then loosely by DFT, which in a few left the potential's cell as it was.", "In our tests the cohesive energies of 22 transition metals missed by 0.4 eV per atom on average, and a compound carries its elements' errors in proportion.", "The states at the Fermi level are averaged over about 0.1 eV.", "A label such as As1 counts that element's sites, in the structure's order.", "Our list of phases has no other structure of this formula, so none was compared.", "r²SCAN can give a metal moments that are too large, or that the real one lacks, and can choose the wrong order."], "values": {"formation_energy_eV_per_atom": -0.762, "energy_above_hull_meV_per_atom": 126, "cohesive_energy_eV_per_atom": 4.43, "band_gap_eV": 0.0, "states_at_fermi_level_per_eV_per_atom": 0.41, "unenhanced_sommerfeld_coefficient_mJ_per_K2_per_mol_of_atoms": 0.96, "density_g_per_cm3": 7.05, "volume_Å3_per_atom": 17.44, "magnetic_order": "ferromagnetic", "kind_of_order_is_decided_in_this_method": true, "net_moment_μB_per_formula_unit": 3.5, "dimensions_of_bonding": 3, "is_polar": false, "nearest_neighbours_Å": {"Mn–As": 2.57, "As–As": 2.69, "Zr–As": 2.85}, "neighbours": {"Zr": "8 As at 2.85 Å, 4 Mn at 3.30 Å and 4 Zr at 3.80 Å", "Mn": "4 As at 2.57 Å, 4 Mn at 2.69 Å and 4 Zr at 3.30 Å [MnAs₄ tetrahedron, angles 95 to 117°]", "As1": "4 As at 2.69 Å and 4 Zr at 2.85 Å", "As2": "4 Mn at 2.57 Å and 4 Zr at 2.85 Å"}, "lowest_mixture_of_other_formulas": [{"formula": "MnAs", "space_group": "P6_3/mmc", "share_of_atoms": 0.5, "formation_energy_eV_per_atom": -0.446, "structure_is_from": "the Materials Project"}, {"formula": "ZrAs", "space_group": "P6_3/mmc", "share_of_atoms": 0.5, "formation_energy_eV_per_atom": -1.332, "structure_is_from": "the Materials Project"}], "energy_above_that_mixture_meV_per_atom": 126}, "structure": {"origin_choice": 2, "cell": {"a": 3.799, "c": 9.665}, "sites": [["Zr", "2c", 0.25, 0.25, 0.2797], ["Mn", "2a", 0.75, 0.25, 0], ["As", "2b", 0.75, 0.25, 0.5], ["As", "2c", 0.25, 0.25, 0.8204]], "relaxed_in": "r²SCAN", "before_relaxation": {"source": "a calculated one from the Alexandria database", "space_group": "P4/nmm", "origin_choice": 2, "cell": {"a": 3.79, "c": 9.455}, "sites": [["Zr", "2c", 0.25, 0.25, 0.2706], ["Mn", "2a", 0.75, 0.25, 0], ["As", "2b", 0.75, 0.25, 0.5], ["As", "2c", 0.25, 0.25, 0.8309]]}}, "notes_on_the_results": {"notes": ["Through its 8 As, Zr shares faces with 4 Zr, edges with 4 Zr and 4 Mn, and corners with 4 Zr and 8 Mn. Through its 4 As, Mn shares edges with 4 Zr and 4 Mn, and corners with 8 Zr and 4 Mn (Mn–As–Mn 95°).", "The formation energy is relative to ω-Zr (lower in r²SCAN than its usual form), antiferromagnetic δ-Mn (lower in r²SCAN than its usual form) and black As (not its usual form)."]}, "run_times": {"relaxation_and_ground_state": ["The learned potential PET-OMat, first guess at the structure, which DFT may not use (8 atoms): 10 s on 4 vCPUs (AMD EPYC).", "r²SCAN single point, 10 runs (spin-polarised): from 11 s (8 atoms, 72 k-points) to 32 s (16 atoms, 162 k-points, light settings) on 4 vCPUs (AMD EPYC), summing to 3.1 min.", "r²SCAN single point, 11 runs (spin-polarised): from 13 s (16 atoms, 196 k-points, light settings) to 70 s (32 atoms, 256 k-points) on 16 vCPUs (AMD EPYC), summing to 5.2 min.", "r²SCAN relaxation, 6 runs (spin-polarised): from 12 s (8 atoms, 294 k-points, 6 steps) to 75 s (32 atoms, 72 k-points, 5 steps) on 16 vCPUs (AMD EPYC), summing to 3.6 min.", "r²SCAN single point with band energies (8 atoms, 1,024 k-points, bands at 160 k-points, spin-polarised): 22 s on 16 vCPUs (AMD EPYC).", "Together these used 2.7 vCPU-hours."]}}